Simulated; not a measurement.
{"formula": "Sr2FeUO6", "space_group": "P2_1/c", "property": "Bader charges", "method": {"name": "r²SCAN+U (U = 2.5 eV on Fe and 1 eV on uranium), with Bader's analysis of the density", "program": "our DFT code", "known_error": "In our tests on over 100 crystals, our DFT code's and VASP's mean charges of an element differed by 0.01 e in the median, and by about 0.3 e at most, in perchlorates, where our DFT code's match a calculation with all the electrons."}, "notes": ["A Bader charge is not an oxidation state: in a salt it's usually smaller, and in an alloy it also counts how the atoms share the space.", "Our own script averages the atoms' charges, and gives any maximum of the density on a bond between two like atoms of a non-metal or metalloid to those atoms.", "The values leave out spin–orbit coupling.", "The remaining notes are on the crystal's structure and ground state.", "In our tests on oxides, the gap in r²SCAN with a U missed measured ones by 0.5 eV on average, and was about as often too wide as too narrow.", "r²SCAN+U can choose the wrong magnetic order, or give one to a crystal that really has none."], "caution": "The crystal's structure or ground state is in some doubt; see the notes after the results.", "structure": {"cell": {"a": 5.847, "b": 5.932, "c": 9.982, "beta": 125.72}, "sites": [["Sr", "4e", 0.2418, 0.0419, 0.7491], ["Fe", "2a", 0, 0, 0], ["U", "2d", 0.5, 0, 0.5], ["O", "4e", 0.1754, 0.2, 0.4591], ["O", "4e", 0.2581, 0.7171, 0.4576], ["O", "4e", 0.3261, 0.0224, 0.2457]], "relaxed_in": "r²SCAN+U (U = 2.5 eV on Fe and 1 eV on uranium)", "starting_structure": "a calculated one from the Materials Project"}, "values": {"mean_charges_e": {"Sr": 1.63, "Fe": 1.5, "U": 2.91, "O": -1.28}, "mean_basin_volumes_Å3": {"Sr": 16.5, "Fe": 9.6, "U": 13.8, "O": 14.0}}, "ground_state": {"method": "r²SCAN+U", "program": "our DFT code", "energy_above_hull_meV_per_atom": 45, "magnetic_order": "antiferromagnetic"}, "notes_on_the_results": {"notes": ["The remaining notes are on the crystal's structure and ground state.", "The crystal lies 45 meV per atom above another structure of this formula, one from the Materials Project in space group P2_1/c too, with much the same sites but 2% smaller in volume.", "The lowest calculated mixture of competing phases rests on the fitted energy of Fe, with which that metal's compounds are usually off by 0.1 eV for each of its atoms, and seldom by over 0.3. Alloys and other metal-rich compounds of Fe are left out in r²SCAN+U, and one of them might lower the mixture."]}, "run_times": {"this_property": ["Our DFT code, r²SCAN+U single point with Bader charges (20 atoms, 150 k-points, spin-polarised): 90 s on 16 vCPUs (AMD EPYC)."]}}